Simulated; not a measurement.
{"formula": "SrLu2O4", "space_group": "Cmcm", "property": "Seebeck coefficient against doping and temperature", "of": {"carriers": "holes"}, "method": {"name": "Boltzmann equation at a constant relaxation time, on HSE06's bands with spin–orbit coupling", "program": "The DFT code and BoltzTraP2 26.3.1", "known_error": "In our only tests with gaps over 1 eV in r²SCAN, on three oxides and TiCoSb, whose gaps reach 2.2 eV, it fell short of all 14 measured coefficients, typically by a third. Our tests had bands that were fitted to HSE06's levels at fewer k-points. Our checks add no k-points between the lines that a note describes, so a value can occasionally be off by several times what they show, above all where many bands cross near an edge, as in a supercell."}, "notes": ["Each mass is that of one parabolic band with as many holes and the same conductivity or Seebeck coefficient.", "The values without an axis are for grains of all orientations side by side.", "While one sign of carrier conducts, the coefficient depends on how the relaxation time changes with energy, and not on its length. The second set of values has scattering in proportion to the density of states, which in doped crystals missed measurements by more, nearly always falling short, and sometimes had the wrong sign.", "Doping only moves the Fermi level in the static crystal's bands, which is crude at 10²¹ per cm³. Phonon drag and polarons are left out, and whether the crystal can be so doped or so heated isn't calculated.", "The remaining notes are on the crystal's structure and ground state.", "The gap in r²SCAN is typically 20 to 30% too narrow, by our tests."], "caution": "Some of these results are doubtful; see the notes after them.", "structure": {"cell": {"a": 3.295, "b": 10.907, "c": 10.968}, "sites": [["Sr", "4c", 0, 0.113, 0.25], ["Lu", "8f", 0, 0.3667, 0.0721], ["O", "4a", 0, 0, 0], ["O", "4c", 0, 0.4487, 0.25], ["O", "8f", 0, 0.2639, 0.6077]], "relaxed_in": "r²SCAN", "starting_structure": "a calculated one from the Materials Project"}, "values": {"net_doping_per_cm3": [1e+18, 1e+19, 1e+20, 1e+21], "seebeck_coefficient_microvolt_per_K": {"300 K": [658, 460, 265, 97], "600 K": [748, 550, 353, 168], "900 K": [802, 604, 406, 216]}, "seebeck_coefficient_with_scattering_by_density_of_states_microvolt_per_K": {"300 K": [609, 411, 218, 56], "600 K": [696, 498, 302, 120], "900 K": [749, 550, 353, 163]}, "seebeck_coefficient_by_axis_microvolt_per_K": {"a": {"300 K": [724, 525, 329, 149], "600 K": [814, 616, 418, 223], "900 K": [856, 657, 459, 261]}, "b": {"300 K": [670, 472, 276, 96], "600 K": [775, 577, 380, 203], "900 K": [848, 649, 452, 264]}, "c": {"300 K": [649, 451, 256, 86], "600 K": [729, 531, 334, 146], "900 K": [777, 578, 381, 188]}}, "conductivity_over_relaxation_time_1e18_per_ohm_m_s": {"300 K": [0.013, 0.13, 1.2, 9.9], "600 K": [0.0096, 0.096, 0.95, 8.4], "900 K": [0.0079, 0.079, 0.78, 7.3]}, "conductivity_over_relaxation_time_by_axis_1e18_per_ohm_m_s": {"a": {"300 K": [0.0037, 0.037, 0.38, 4.7], "600 K": [0.0048, 0.048, 0.49, 5.3], "900 K": [0.0053, 0.053, 0.53, 5.4]}, "b": {"300 K": [0.0032, 0.032, 0.32, 2.7], "600 K": [0.0028, 0.028, 0.28, 2.6], "900 K": [0.0027, 0.027, 0.27, 2.7]}, "c": {"300 K": [0.031, 0.31, 3.0, 22], "600 K": [0.021, 0.21, 2.1, 17], "900 K": [0.016, 0.16, 1.6, 14]}}, "fermi_level_below_the_valence_band_top_eV": {"300 K": [-0.14, -0.08, -0.01, 0.08], "600 K": [-0.33, -0.21, -0.09, 0.05], "900 K": [-0.55, -0.38, -0.2, 0.0]}, "conductivity_mass_in_electron_masses": {"300 K": [2.2, 2.2, 2.3, 2.8], "600 K": [2.9, 2.9, 3.0, 3.3], "900 K": [3.6, 3.6, 3.6, 3.9]}, "seebeck_mass_in_electron_masses": {"300 K": [3.6, 3.6, 3.6, 3.5], "600 K": [3.6, 3.6, 3.6, 3.6], "900 K": [3.6, 3.6, 3.6, 3.7]}, "highest_power_factor_over_relaxation_time_1e10_W_per_m_K2_s": {"300 K": 11, "600 K": 24, "900 K": 34}, "doping_at_that_power_factor_per_cm3": {"300 K": 4e+20, "600 K": 1e+21, "900 K": 1e+21}, "seebeck_coefficient_at_that_power_factor_microvolt_per_K": {"300 K": 160, "600 K": 168, "900 K": 216}, "gap_of_these_bands_eV": 4.68}, "ground_state": {"method": "r²SCAN", "program": "dft", "energy_above_hull_meV_per_atom": 33, "magnetic_order": "none"}, "notes_on_the_results": {"notes": ["HSE06's levels were calculated at every k-point. A rough fit to them, from r²SCAN's bands, served only to choose the first of those k-points.", "The bands have a gap of 4.68 eV, against a gap of 3.32 eV in r²SCAN with spin–orbit coupling.", "Within 0.3 eV of their top, the valence bands have maxima at Γ (one valley), at Γ (one valley, 0.16 eV lower), at a point near k = (0.21, 0.04, 0.5) (2 valleys, 0.22 eV lower), at Γ (one valley, 0.25 eV lower) and further off at other points. Here k is in the reciprocal axes of the conventional cell. Valleys with a barrier of under 15 meV between them count as one. Where two bands cross, the interpolation can make the crossing look like a valley.", "The sums count the calculated bands' states within 1.2 eV of the band edges, with BoltzTraP2's limit on the Fermi function's argument (fd._FD_XMAX) set to 60. For the second set, our script finds the mean squared velocity at each energy in bins of 0.005 meV, on up to eight randomly shifted k-meshes.", "BoltzTraP2 interpolated the bands from 837 k-points that symmetry leaves distinct, and misses further points near the edges by about 1 meV. The crystal's lattice planes lie up to 11.0 Å apart, so each k-point near a band edge was put on a line of 16 across the zone, at right angles to those planes. As a check, the sums were repeated with lines of half as many, and with a Fourier series that is smoother from one line to the next, each time with other random shifts. That changes the given tables of Seebeck coefficients and conductivities by 3% or less, with a coefficient's size taken as at least 86 μV/K and at most 500.", "The highest power factor is sought among the dopings of 10¹⁷ to 10²¹ per cm³ that give the coefficient the carriers' own sign, and leave the Fermi level within 0.5 eV of the gap. At 600 and 900 K it is still rising at one of those limits.", "The remaining notes are on the crystal's structure and ground state.", "The crystal lies 33 meV per atom above another structure of this formula, one from the Materials Project in space group Pnma."]}, "run_times": {"this_property": ["r²SCAN+SOC single point with band energies, 7 runs (14 atoms, 81 k-points): from 14 s (bands at 11 k-points) to 31 s (bands at 51 k-points) on 16 vCPUs (AMD EPYC), summing to 2.5 min.", "Gaussian-process model of a hybrid's correction to the bands, 4 runs: 2 to 3 s each on 4 vCPUs (AMD EPYC), summing to 9 s.", "HSE06+SOC single point with band energies, 4 runs (14 atoms, 24 k-points, light settings): from 1.7 min (bands at 9 k-points) to 1.9 min (bands at 12 k-points) on 16 vCPUs (AMD EPYC), summing to 7.4 min.", "HSE06+SOC single point with band energies, 15 runs (14 atoms, 24 k-points, light settings): from 6.4 min (bands at 8 k-points) to 28 min (bands at 53 k-points) on 16 vCPUs (Intel Xeon), summing to 4.4 h.", "BoltzTraP2, band interpolation and Boltzmann transport, 3 runs (14 atoms, 12 bands): from 32 s (453 irreducible k-points) to 44 s (837 irreducible k-points) on 4 vCPUs (Intel Xeon), summing to 1.8 min.", "BoltzTraP2, band interpolation and search for valleys (14 atoms, 12 bands, 185 irreducible k-points): 3 s on 4 vCPUs (Intel Xeon).", "Together these used 73 vCPU-hours."]}}